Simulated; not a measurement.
{"pair": "Cu–Ba", "atomic_numbers": [29, 56], "series": ["Short-range repulsion between Cu and another atom", "Short-range repulsion between Ba and another atom"], "about": "The energy of two neutral atoms as they're pushed together, over that of the separate atoms in the same method. It sets how an ion scatters and slows in plasma etching, sputtering and implantation. Each value is that of the lowest electronic state found with the nuclei at rest. A real collision can be too fast to stay in that state, and can eject electrons, and in a solid the neighbours change the last few eV.", "method": "All-electron calculations in PySCF, spin-unrestricted, with scalar relativity (spin-free X2C), Gaussian nuclei, density fitting and no spin–orbit coupling. The basis is Dyall's uncontracted all-electron triple-zeta one, to which we added even-tempered diffuse functions, and d and f functions in its gaps. It has no counterpoise correction. Of the functionals, r²SCAN is the main one, and only ωB97M-V has a term for dispersion.", "search": "At each distance r²SCAN searched the spins and the numbers of filled σ, π, δ and φ orbitals, in the like double-zeta basis, with real orbitals and the symmetry C2v. It moved one electron at a time, tried the neighbouring distances' configurations and orbitals, and tried opposite spins on the two atoms. The other methods ranked up to twelve of its configurations within 2 eV of its lowest, in that basis. Its own lowest few and each of theirs were then run in the triple-zeta basis, where each method gives its lowest. They all start from r²SCAN's orbitals, so they can miss a state that it puts higher or lacks, as where Hartree–Fock would part the two spins further, or slide into another of the same symmetry. No solution's stability was tested, so one may be a saddle point, and too high. For each free atom, up to eight within 2 eV were run in every method. A d-block atom was also run from every high-spin filling of its s and d orbitals, and of their hybrids. Under about 100 eV, Hartree–Fock then made a like search of its own for the pair, and gives the lower of its two results. MP2 and CCSD(T) weren't run on that search's states.", "correlated_methods": "CCSD(T) is unrestricted MP2 in the triple-zeta basis, plus the difference between CCSD(T) and MP2 in the double-zeta one, without its highest empty orbitals. For the pair it's the lowest over the configurations that are lowest in r²SCAN, ωB97M-V or MP2. A run with an amplitude over 0.6 has broken down, and isn't counted, for the pair or for an atom. CCSD(T) also needs the same Hartree–Fock determinant in both bases. So under 100 eV it isn't given where a jump in the difference between their MP2 correlation energies suggests otherwise, as at about 0.2% of points. MP2 and CCSD(T) correlate the outer 21 of the 85 electrons, and are given only at distances where a gap still lies between those and the rest. In MP2 tests of four heavy pairs that freeze shallow shells, that raised the repulsion by up to 4% at 20 to 110 eV, and by up to 16% at a few eV.", "formulas": "ZBL, Kr–C and Molière aren't calculations of this pair. They're the general screened Coulomb formulas that simulators of sputtering and implantation use, with the last two on Firsov's screening length, as in SDTrimSP's manual (Mutzke et al., report IPP 2019-02).", "numerical_checks": "A sample of 89 pairs was searched again, about twice as widely. Atoms with open d shells are the hardest to search, and there is one such atom in 39 of those pairs, and two in 14. Of the sample's 1845 distances, the second search was over 0.05 eV lower at 5 (at worst by 0.08 eV, for Mg–La at 2.2 Å, or 4% of its energy of 2.11 eV), and the first at 4 (at worst by 0.12 eV, for Br–Zr at 2 Å, or 7.1% of its energy of -1.67 eV). At 24 test geometries of 12 pairs, a much finer grid, exact integrals on the same density, and dropping fewer nearly dependent functions each moved r²SCAN's repulsion by at most 0.004 eV, and at most 0.7%.", "lab_check": "This sort of pair hasn't been checked against measurements, which we have only for pairs of noble gases. Pairs of noble gases missed our check against 26 curves of 14 pairs, which were fitted to the scattering of fast beams between 1954 and 1974, and mostly come from one review (Leonas, Sov. Phys. Usp. 15, 266 (1973)). At the middles of those curves, from 0.4 to 78 eV, r²SCAN's closest approach is off by a mean 5.4% (the mark was 5%, the signed mean is +3.7% and the worst 13%), CCSD(T)'s by 5.4% and the ZBL formula's by 9.7%. In its changes between pairs, of a mean 0.61 Å, r²SCAN is off by 21% (the mark was a third), with the right sign in 219 of the 222 over 0.1 Å.", "doubts": ["Some of these results are doubtful; see the notes after them."], "free_atoms_in_r²SCAN": {"Cu": {"spin": 1, "highest_filled_level_eV": -4.91}, "Ba": {"spin": 0, "highest_filled_level_eV": -3.21}}, "energies_eV": [{"distance_Å": 0.3, "r²SCAN": 9643.1, "LDA": 9619.3, "PBE0": 9638.1, "ωB97M-V": 9643.7, "Hartree–Fock": 9655.8, "ZBL": 10047.7, "Kr–C": 9565.9, "Molière": 10130.8}, {"distance_Å": 0.35, "r²SCAN": 6488.4, "LDA": 6468.8, "PBE0": 6485.2, "ωB97M-V": 6490.2, "Hartree–Fock": 6502.0, "ZBL": 6738.7, "Kr–C": 6409.3, "Molière": 7097.7}, {"distance_Å": 0.4, "r²SCAN": 4547.4, "LDA": 4531.4, "PBE0": 4545.7, "ωB97M-V": 4550.0, "Hartree–Fock": 4562.6, "ZBL": 4677.2, "Kr–C": 4433.6, "Molière": 5128.7}, {"distance_Å": 0.45, "r²SCAN": 3194.3, "LDA": 3182.6, "PBE0": 3193.3, "ωB97M-V": 3197.2, "Hartree–Fock": 3203.6, "MP2": 3203.3, "CCSD(T)": 3202.8, "ZBL": 3336.8, "Kr–C": 3147.0, "Molière": 3788.5}, {"distance_Å": 0.5, "r²SCAN": 2283.9, "LDA": 2274.6, "PBE0": 2283.3, "ωB97M-V": 2286.6, "Hartree–Fock": 2292.4, "MP2": 2292.0, "CCSD(T)": 2291.5, "ZBL": 2434.4, "Kr–C": 2282.0, "Molière": 2844.1}, {"distance_Å": 0.6, "r²SCAN": 1258.6, "LDA": 1251.7, "PBE0": 1258.9, "ωB97M-V": 1261.7, "Hartree–Fock": 1268.4, "MP2": 1266.5, "CCSD(T)": 1266.4, "ZBL": 1365.2, "Kr–C": 1263.2, "Molière": 1658.8}, {"distance_Å": 0.7, "r²SCAN": 736.8, "LDA": 731.7, "PBE0": 737.4, "ωB97M-V": 739.6, "Hartree–Fock": 745.5, "MP2": 744.2, "CCSD(T)": 744.0, "ZBL": 806.9, "Kr–C": 737.1, "Molière": 998.5}, {"distance_Å": 0.8, "r²SCAN": 438.2, "LDA": 434.2, "PBE0": 439.1, "ωB97M-V": 440.8, "Hartree–Fock": 446.5, "MP2": 443.9, "CCSD(T)": 444.2, "ZBL": 495.8, "Kr–C": 447.2, "Molière": 614.3}, {"distance_Å": 0.9, "r²SCAN": 261.1, "LDA": 258.1, "PBE0": 262.2, "ωB97M-V": 263.5, "Hartree–Fock": 268.4, "MP2": 265.0, "CCSD(T)": 265.5, "ZBL": 314.1, "Kr–C": 279.2, "Molière": 384.1}, {"distance_Å": 1.0, "r²SCAN": 158.5, "LDA": 156.2, "PBE0": 159.6, "ωB97M-V": 160.5, "Hartree–Fock": 164.6, "MP2": 161.3, "CCSD(T)": 161.7, "ZBL": 204.1, "Kr–C": 178.1, "Molière": 243.2}, {"distance_Å": 1.1, "r²SCAN": 98.65, "LDA": 96.88, "PBE0": 99.73, "ωB97M-V": 100.5, "Hartree–Fock": 103.9, "MP2": 100.9, "CCSD(T)": 101.1, "ZBL": 135.5, "Kr–C": 115.4, "Molière": 155.5}, {"distance_Å": 1.2, "r²SCAN": 62.67, "LDA": 61.26, "PBE0": 63.73, "ωB97M-V": 64.36, "Hartree–Fock": 67.26, "MP2": 64.62, "CCSD(T)": 64.72, "ZBL": 91.78, "Kr–C": 75.76, "Molière": 100.3}, {"distance_Å": 1.3, "r²SCAN": 40.19, "LDA": 39.01, "PBE0": 41.23, "ωB97M-V": 41.76, "Hartree–Fock": 44.42, "MP2": 41.89, "CCSD(T)": 41.99, "ZBL": 63.25, "Kr–C": 50.22, "Molière": 65.13}, {"distance_Å": 1.4, "r²SCAN": 25.72, "LDA": 24.72, "PBE0": 26.74, "ωB97M-V": 27.22, "Hartree–Fock": 29.77, "MP2": 27.09, "CCSD(T)": 27.35, "ZBL": 44.3, "Kr–C": 33.54, "Molière": 42.55}, {"distance_Å": 1.5, "r²SCAN": 16.28, "LDA": 15.43, "PBE0": 17.29, "ωB97M-V": 17.73, "Hartree–Fock": 20.24, "MP2": 17.49, "CCSD(T)": 17.79, "ZBL": 31.49, "Kr–C": 22.55, "Molière": 27.94}, {"distance_Å": 1.6, "r²SCAN": 10.1, "LDA": 9.368, "PBE0": 11.1, "ωB97M-V": 11.51, "Hartree–Fock": 14.01, "MP2": 11.26, "CCSD(T)": 11.54, "ZBL": 22.68, "Kr–C": 15.24, "Molière": 18.43}, {"distance_Å": 1.8, "r²SCAN": 3.419, "LDA": 2.876, "PBE0": 4.394, "ωB97M-V": 4.773, "Hartree–Fock": 7.182, "MP2": 4.334, "CCSD(T)": 4.778, "ZBL": 12.2, "Kr–C": 7.047, "Molière": 8.107}, {"distance_Å": 2.0, "r²SCAN": 0.544, "LDA": 0.002, "PBE0": 1.421, "ωB97M-V": 1.745, "Hartree–Fock": 4.051, "MP2": 1.273, "CCSD(T)": 1.574, "ZBL": 6.821, "Kr–C": 3.303, "Molière": 3.612}, {"distance_Å": 2.2, "r²SCAN": -0.921, "LDA": -1.391, "PBE0": -0.149, "ωB97M-V": 0.144, "Hartree–Fock": 2.354, "MP2": -0.192, "CCSD(T)": -0.006, "ZBL": 3.934, "Kr–C": 1.564, "Molière": 1.625}, {"distance_Å": 2.4, "r²SCAN": -1.662, "LDA": -2.039, "PBE0": -0.964, "ωB97M-V": -0.712, "Hartree–Fock": 1.245, "MP2": -0.932, "CCSD(T)": -0.83, "ZBL": 2.324, "Kr–C": 0.747, "Molière": 0.737}], "closest_approach": {"about": "The turning point of a head-on collision with that energy in the centre-of-mass frame, by interpolating each method's energies.", "values": [{"energy_eV": 1, "distance_Å": {"r²SCAN": 1.957, "LDA": 1.912, "PBE0": 2.042, "ωB97M-V": 2.078, "MP2": 2.028, "CCSD(T)": 2.058, "ZBL": 2.735, "Kr–C": 2.321, "Molière": 2.323}, "formulas'_errors_in_%_of_r²SCAN's_distance": {"ZBL": 39.7, "Kr–C": 18.6, "Molière": 18.7}, "of_the_methods_but_Hartree–Fock": {"spread_in_%_of_r²SCAN's_distance": 8.5, "against_ZBL": "all stop the atoms closer together"}}, {"energy_eV": 3, "distance_Å": {"r²SCAN": 1.821, "LDA": 1.794, "PBE0": 1.877, "ωB97M-V": 1.9, "Hartree–Fock": 2.112, "MP2": 1.869, "CCSD(T)": 1.893, "ZBL": 2.302, "Kr–C": 2.026, "Molière": 2.046}, "formulas'_errors_in_%_of_r²SCAN's_distance": {"ZBL": 26.4, "Kr–C": 11.2, "Molière": 12.4}, "of_the_methods_but_Hartree–Fock": {"spread_in_%_of_r²SCAN's_distance": 5.8, "against_ZBL": "all stop the atoms closer together"}}, {"energy_eV": 10, "distance_Å": {"r²SCAN": 1.602, "LDA": 1.587, "PBE0": 1.623, "ωB97M-V": 1.633, "Hartree–Fock": 1.697, "MP2": 1.626, "CCSD(T)": 1.633, "ZBL": 1.867, "Kr–C": 1.709, "Molière": 1.749}, "formulas'_errors_in_%_of_r²SCAN's_distance": {"ZBL": 16.5, "Kr–C": 6.7, "Molière": 9.1}, "of_the_methods_but_Hartree–Fock": {"spread_in_%_of_r²SCAN's_distance": 2.9, "against_ZBL": "all stop the atoms closer together"}}, {"energy_eV": 30, "distance_Å": {"r²SCAN": 1.366, "LDA": 1.358, "PBE0": 1.373, "ωB97M-V": 1.377, "Hartree–Fock": 1.398, "MP2": 1.377, "CCSD(T)": 1.378, "ZBL": 1.515, "Kr–C": 1.428, "Molière": 1.483}, "formulas'_errors_in_%_of_r²SCAN's_distance": {"ZBL": 10.9, "Kr–C": 4.6, "Molière": 8.6}, "of_the_methods_but_Hartree–Fock": {"spread_in_%_of_r²SCAN's_distance": 1.5, "against_ZBL": "all stop the atoms closer together"}}, {"energy_eV": 100, "distance_Å": {"r²SCAN": 1.097, "LDA": 1.093, "PBE0": 1.099, "ωB97M-V": 1.101, "Hartree–Fock": 1.109, "MP2": 1.102, "CCSD(T)": 1.102, "ZBL": 1.178, "Kr–C": 1.134, "Molière": 1.201}, "formulas'_errors_in_%_of_r²SCAN's_distance": {"ZBL": 7.3, "Kr–C": 3.3, "Molière": 9.4}, "of_the_methods_but_Hartree–Fock": {"spread_in_%_of_r²SCAN's_distance": 0.8, "against_ZBL": "all stop the atoms closer together"}}, {"energy_eV": 300, "distance_Å": {"r²SCAN": 0.873, "LDA": 0.871, "PBE0": 0.874, "ωB97M-V": 0.874, "Hartree–Fock": 0.878, "MP2": 0.876, "CCSD(T)": 0.876, "ZBL": 0.91, "Kr–C": 0.884, "Molière": 0.954}, "formulas'_errors_in_%_of_r²SCAN's_distance": {"ZBL": 4.3, "Kr–C": 1.3, "Molière": 9.3}, "of_the_methods_but_Hartree–Fock": {"spread_in_%_of_r²SCAN's_distance": 0.6, "against_ZBL": "all stop the atoms closer together"}}, {"energy_eV": 1000, "distance_Å": {"r²SCAN": 0.642, "LDA": 0.641, "PBE0": 0.642, "ωB97M-V": 0.643, "Hartree–Fock": 0.644, "MP2": 0.644, "CCSD(T)": 0.644, "ZBL": 0.658, "Kr–C": 0.642, "Molière": 0.7}, "formulas'_errors_in_%_of_r²SCAN's_distance": {"ZBL": 2.5, "Kr–C": 0.0, "Molière": 9.0}, "of_the_methods_but_Hartree–Fock": {"spread_in_%_of_r²SCAN's_distance": 0.4, "against_ZBL": "all stop the atoms closer together"}}, {"energy_eV": 3000, "distance_Å": {"r²SCAN": 0.4592, "LDA": 0.4586, "PBE0": 0.4591, "ωB97M-V": 0.4593, "Hartree–Fock": 0.4596, "MP2": 0.4595, "CCSD(T)": 0.4594, "ZBL": 0.4665, "Kr–C": 0.4572, "Molière": 0.4905}, "formulas'_errors_in_%_of_r²SCAN's_distance": {"ZBL": 1.6, "Kr–C": -0.4, "Molière": 6.8}, "of_the_methods_but_Hartree–Fock": {"spread_in_%_of_r²SCAN's_distance": 0.2, "against_ZBL": "all stop the atoms closer together"}}]}, "momentum_transfer_cross_section": {"about": "The classical scattering integral of 1 − cos θ over the impact area, at that energy in the centre-of-mass frame, by our own quadrature. A calculated curve counts only where it's positive, so the pair's attraction is left out. The nuclear stopping is the energy that the moving atom loses to one at rest, integrated over the impact area, and so is that area times half its loss in a head-on collision. It's for the elements' mean masses, and leaves out electronic stopping.", "values": [{"energy_eV": 100, "area_Å²": {"r²SCAN": 4.35, "LDA": 4.32, "PBE0": 4.37, "ωB97M-V": 4.38, "MP2": 4.39, "CCSD(T)": 4.39, "ZBL": 5.06, "Kr–C": 4.65, "Molière": 5.14}, "formulas'_errors_in_%_of_r²SCAN's_area": {"ZBL": 16.5, "Kr–C": 7.0, "Molière": 18.3}, "nuclear_stopping": {"Cu on Ba": {"energy_in_the_laboratory_eV": 146, "eV_Å²": {"r²SCAN": 275.0, "ZBL": 320.0}}, "Ba on Cu": {"energy_in_the_laboratory_eV": 316, "eV_Å²": {"r²SCAN": 595.0, "ZBL": 692.0}}}}, {"energy_eV": 300, "area_Å²": {"r²SCAN": 2.8, "LDA": 2.78, "PBE0": 2.8, "ωB97M-V": 2.8, "MP2": 2.81, "CCSD(T)": 2.81, "ZBL": 3.1, "Kr–C": 2.92, "Molière": 3.35}, "formulas'_errors_in_%_of_r²SCAN's_area": {"ZBL": 10.8, "Kr–C": 4.3, "Molière": 19.7}, "nuclear_stopping": {"Cu on Ba": {"energy_in_the_laboratory_eV": 439, "eV_Å²": {"r²SCAN": 531.0, "ZBL": 588.0}}, "Ba on Cu": {"energy_in_the_laboratory_eV": 948, "eV_Å²": {"r²SCAN": 1150.0, "ZBL": 1270.0}}}}, {"energy_eV": 1000, "area_Å²": {"r²SCAN": 1.59, "LDA": 1.59, "PBE0": 1.59, "ωB97M-V": 1.6, "MP2": 1.6, "CCSD(T)": 1.6, "ZBL": 1.68, "Kr–C": 1.6, "Molière": 1.89}, "formulas'_errors_in_%_of_r²SCAN's_area": {"ZBL": 5.5, "Kr–C": 0.3, "Molière": 18.7}, "nuclear_stopping": {"Cu on Ba": {"energy_in_the_laboratory_eV": 1463, "eV_Å²": {"r²SCAN": 1010.0, "ZBL": 1060.0}}, "Ba on Cu": {"energy_in_the_laboratory_eV": 3161, "eV_Å²": {"r²SCAN": 2180.0, "ZBL": 2300.0}}}}, {"energy_eV": 3000, "area_Å²": {"r²SCAN": 0.845, "LDA": 0.843, "PBE0": 0.845, "ωB97M-V": 0.846, "MP2": 0.847, "CCSD(T)": 0.847, "ZBL": 0.88, "Kr–C": 0.843, "Molière": 0.991}, "formulas'_errors_in_%_of_r²SCAN's_area": {"ZBL": 4.1, "Kr–C": -0.2, "Molière": 17.3}, "nuclear_stopping": {"Cu on Ba": {"energy_in_the_laboratory_eV": 4388, "eV_Å²": {"r²SCAN": 1600.0, "ZBL": 1670.0}}, "Ba on Cu": {"energy_in_the_laboratory_eV": 9483, "eV_Å²": {"r²SCAN": 3470.0, "ZBL": 3610.0}}}}]}, "electronic_states": {"about": "In r²SCAN. The screening is the energy as a share of the bare nuclei's repulsion. The spin is the excess of electrons with one spin over those with the other, or 2S. Where S² is well over S(S + 1), the determinant mixes several spin states, and its spin needn't be the true ground state's. Other methods' spins are given where their lowest configuration's differs. A dipole is positive if the second atom's end is. The next configuration's energy is over the lowest's, and is given only where one that was run lies within 1 eV. It has to differ in its numbers of σ, π, δ or φ electrons, or of doubly filled orbitals.", "values": [{"distance_Å": 0.3, "screening": 0.124, "electrons": "32 σ, 36 π, 13 δ, 4 φ", "spin": 1, "S²": 0.75, "highest_filled_level_eV": -2.68, "dipole_D": -0.09, "starts_tried": 12}, {"distance_Å": 0.35, "screening": 0.0971, "electrons": "32 σ, 36 π, 13 δ, 4 φ", "spin": 1, "S²": 0.75, "highest_filled_level_eV": -2.76, "dipole_D": 0.18, "starts_tried": 11}, {"distance_Å": 0.4, "screening": 0.0778, "electrons": "32 σ, 36 π, 13 δ, 4 φ", "spin": 1, "S²": 0.75, "highest_filled_level_eV": -2.13, "dipole_D": -0.05, "starts_tried": 19}, {"distance_Å": 0.45, "screening": 0.0615, "electrons": "33 σ, 36 π, 13 δ, 3 φ", "spin": 3, "S²": 3.76, "highest_filled_level_eV": -3.29, "dipole_D": -0.13, "spin_in_other_methods": {"Hartree–Fock": 5, "MP2": 5, "CCSD(T)": 5}, "next_configuration_eV": 0.67, "starts_tried": 23}, {"distance_Å": 0.5, "screening": 0.0488, "electrons": "33 σ, 36 π, 14 δ, 2 φ", "spin": 5, "S²": 8.75, "highest_filled_level_eV": -3.28, "dipole_D": -0.36, "next_configuration_eV": 0.33, "starts_tried": 30}, {"distance_Å": 0.6, "screening": 0.0323, "electrons": "34 σ, 37 π, 14 δ", "spin": 3, "S²": 3.76, "highest_filled_level_eV": -2.66, "dipole_D": 0.88, "next_configuration_eV": 0.29, "starts_tried": 25}, {"distance_Å": 0.7, "screening": 0.0221, "electrons": "35 σ, 37 π, 13 δ", "spin": 3, "S²": 3.76, "highest_filled_level_eV": -2.46, "dipole_D": 3.33, "spin_in_other_methods": {"PBE0": 1, "ωB97M-V": 1, "MP2": 1, "CCSD(T)": 1}, "next_configuration_eV": 0.04, "starts_tried": 26}, {"distance_Å": 0.8, "screening": 0.015, "electrons": "36 σ, 37 π, 12 δ", "spin": 1, "S²": 0.87, "highest_filled_level_eV": -2.49, "dipole_D": 2.49, "next_configuration_eV": 0.06, "starts_tried": 21}, {"distance_Å": 0.9, "screening": 0.0101, "electrons": "36 σ, 37 π, 12 δ", "spin": 1, "S²": 0.79, "highest_filled_level_eV": -2.45, "dipole_D": 2.99, "next_configuration_eV": 0.63, "starts_tried": 14}, {"distance_Å": 1.0, "screening": 0.00678, "electrons": "36 σ, 37 π, 12 δ", "spin": 1, "S²": 0.78, "highest_filled_level_eV": -2.56, "dipole_D": 4.15, "next_configuration_eV": 0.69, "starts_tried": 14}, {"distance_Å": 1.1, "screening": 0.00464, "electrons": "36 σ, 37 π, 12 δ", "spin": 1, "S²": 0.78, "highest_filled_level_eV": -2.67, "dipole_D": 5.15, "spin_in_other_methods": {"Hartree–Fock": 3}, "next_configuration_eV": 0.5, "starts_tried": 14}, {"distance_Å": 1.2, "screening": 0.00322, "electrons": "36 σ, 37 π, 12 δ", "spin": 1, "S²": 0.77, "highest_filled_level_eV": -2.74, "dipole_D": 5.83, "spin_in_other_methods": {"Hartree–Fock": 3}, "next_configuration_eV": 0.33, "starts_tried": 18}, {"distance_Å": 1.3, "screening": 0.00223, "electrons": "36 σ, 37 π, 12 δ", "spin": 1, "S²": 0.77, "highest_filled_level_eV": -2.75, "dipole_D": 6.26, "spin_in_other_methods": {"Hartree–Fock": 3, "MP2": 3}, "next_configuration_eV": 0.23, "starts_tried": 18}, {"distance_Å": 1.4, "screening": 0.00154, "electrons": "36 σ, 37 π, 12 δ", "spin": 1, "S²": 0.77, "highest_filled_level_eV": -2.73, "dipole_D": 6.49, "spin_in_other_methods": {"Hartree–Fock": 3, "MP2": 3}, "next_configuration_eV": 0.2, "starts_tried": 18}, {"distance_Å": 1.5, "screening": 0.00104, "electrons": "36 σ, 37 π, 12 δ", "spin": 1, "S²": 0.77, "highest_filled_level_eV": -2.68, "dipole_D": 6.62, "spin_in_other_methods": {"Hartree–Fock": 3, "MP2": 3}, "next_configuration_eV": 0.24, "starts_tried": 18}, {"distance_Å": 1.6, "screening": 0.000691, "electrons": "36 σ, 37 π, 12 δ", "spin": 1, "S²": 0.77, "highest_filled_level_eV": -2.6, "dipole_D": 6.68, "spin_in_other_methods": {"Hartree–Fock": 3}, "next_configuration_eV": 0.33, "starts_tried": 18}, {"distance_Å": 1.8, "screening": 0.000263, "electrons": "36 σ, 37 π, 12 δ", "spin": 1, "S²": 0.77, "highest_filled_level_eV": -2.39, "dipole_D": 6.78, "next_configuration_eV": 0.3, "starts_tried": 18}, {"distance_Å": 2.0, "screening": 4.65e-05, "electrons": "36 σ, 37 π, 12 δ", "spin": 1, "S²": 0.77, "highest_filled_level_eV": -2.17, "dipole_D": 6.9, "next_configuration_eV": 0.04, "starts_tried": 18}, {"distance_Å": 2.2, "screening": -8.67e-05, "electrons": "37 σ, 36 π, 12 δ", "spin": 1, "S²": 0.75, "highest_filled_level_eV": -2.8, "dipole_D": 2.2, "next_configuration_eV": 0.21, "starts_tried": 17}, {"distance_Å": 2.4, "screening": -0.000171, "electrons": "37 σ, 36 π, 12 δ", "spin": 1, "S²": 0.75, "highest_filled_level_eV": -2.85, "dipole_D": 2.32, "next_configuration_eV": 0.42, "starts_tried": 13}]}, "convergence_with_the_basis": [{"distance_Å": 0.45, "r²SCAN_eV": {"double_zeta": 3257.1, "triple_zeta": 3194.3, "quadruple_zeta": 3177.0}, "triple_over_quadruple_in_%": 0.5}, {"distance_Å": 0.9, "r²SCAN_eV": {"double_zeta": 266.9, "triple_zeta": 261.1, "quadruple_zeta": 260.5}, "triple_over_quadruple_in_%": 0.2}, {"distance_Å": 1.4, "r²SCAN_eV": {"double_zeta": 26.46, "triple_zeta": 25.72, "quadruple_zeta": 25.53}, "triple_over_quadruple_in_%": 0.8}, {"distance_Å": 1.8, "r²SCAN_eV": {"double_zeta": 3.623, "triple_zeta": 3.419, "quadruple_zeta": 3.351}, "triple_over_quadruple_in_%": 2.0}], "against_VASP": {"about": "How close VASP's PAW files can come. These are other runs than those above: r²SCAN without spin and with Fermi smearing of 0.3 eV, for the pair and its atoms, so that both codes treat spin and occupations alike. The values are free energies. VASP had its PBE-made files, a cubic box of 11 Å and the stated cutoff. Its error is against PySCF with all electrons, and includes those of its frozen cores, its overlapping spheres, its cutoff and its box, and that of PySCF's basis. The box's reached 3.5% in tests with Cs, at 3 eV. VASP's error is given as a percentage only where the all-electron repulsion is over 3 eV. A null is a run that didn't converge or finish, as VASP's may not where its spheres overlap far.", "values": [{"distance_Å": 1.0, "all_electrons_eV": 158.4, "VASP_eV": {"Cu and Ba_sv at 400 eV": 223.9, "Cu_pv and Ba_sv at 400 eV": 285.2, "Cu_sv_GW and Ba_sv_GW at 900 eV": 196.8}, "error_in_%": {"Cu and Ba_sv at 400 eV": 41.3, "Cu_pv and Ba_sv at 400 eV": 80.0, "Cu_sv_GW and Ba_sv_GW at 900 eV": 24.2}}, {"distance_Å": 1.1, "all_electrons_eV": 98.61, "VASP_eV": {"Cu and Ba_sv at 400 eV": 151.2, "Cu_pv and Ba_sv at 400 eV": 188.1, "Cu_sv_GW and Ba_sv_GW at 900 eV": 117.4}, "error_in_%": {"Cu and Ba_sv at 400 eV": 53.3, "Cu_pv and Ba_sv at 400 eV": 90.7, "Cu_sv_GW and Ba_sv_GW at 900 eV": 19.1}}, {"distance_Å": 1.2, "all_electrons_eV": 62.62, "VASP_eV": {"Cu and Ba_sv at 400 eV": 100.6, "Cu_pv and Ba_sv at 400 eV": 120.3, "Cu_sv_GW and Ba_sv_GW at 900 eV": 70.34}, "error_in_%": {"Cu and Ba_sv at 400 eV": 60.7, "Cu_pv and Ba_sv at 400 eV": 92.2, "Cu_sv_GW and Ba_sv_GW at 900 eV": 12.3}}, {"distance_Å": 1.3, "all_electrons_eV": 40.13, "VASP_eV": {"Cu and Ba_sv at 400 eV": 65.38, "Cu_pv and Ba_sv at 400 eV": 74.62, "Cu_sv_GW and Ba_sv_GW at 900 eV": 42.78}, "error_in_%": {"Cu and Ba_sv at 400 eV": 62.9, "Cu_pv and Ba_sv at 400 eV": 85.9, "Cu_sv_GW and Ba_sv_GW at 900 eV": 6.6}}, {"distance_Å": 1.4, "all_electrons_eV": 25.65, "VASP_eV": {"Cu and Ba_sv at 400 eV": 41.35, "Cu_pv and Ba_sv at 400 eV": 45.0, "Cu_sv_GW and Ba_sv_GW at 900 eV": 26.39}, "error_in_%": {"Cu and Ba_sv at 400 eV": 61.2, "Cu_pv and Ba_sv at 400 eV": 75.4, "Cu_sv_GW and Ba_sv_GW at 900 eV": 2.9}}, {"distance_Å": 1.5, "all_electrons_eV": 16.19, "VASP_eV": {"Cu and Ba_sv at 400 eV": 25.54, "Cu_pv and Ba_sv at 400 eV": 26.65, "Cu_sv_GW and Ba_sv_GW at 900 eV": 16.36}, "error_in_%": {"Cu and Ba_sv at 400 eV": 57.8, "Cu_pv and Ba_sv at 400 eV": 64.6, "Cu_sv_GW and Ba_sv_GW at 900 eV": 1.1}}, {"distance_Å": 1.6, "all_electrons_eV": 9.994, "VASP_eV": {"Cu and Ba_sv at 400 eV": 15.45, "Cu_pv and Ba_sv at 400 eV": 15.64, "Cu_sv_GW and Ba_sv_GW at 900 eV": 10.04}, "error_in_%": {"Cu and Ba_sv at 400 eV": 54.6, "Cu_pv and Ba_sv at 400 eV": 56.5, "Cu_sv_GW and Ba_sv_GW at 900 eV": 0.4}}, {"distance_Å": 1.8, "all_electrons_eV": 3.265, "VASP_eV": {"Cu and Ba_sv at 400 eV": 5.264, "Cu_pv and Ba_sv at 400 eV": 5.22, "Cu_sv_GW and Ba_sv_GW at 900 eV": 3.29}, "error_in_%": {"Cu and Ba_sv at 400 eV": 61.2, "Cu_pv and Ba_sv at 400 eV": 59.9, "Cu_sv_GW and Ba_sv_GW at 900 eV": 0.8}}, {"distance_Å": 2.0, "all_electrons_eV": 0.323, "VASP_eV": {"Cu and Ba_sv at 400 eV": 1.224, "Cu_pv and Ba_sv at 400 eV": 1.187, "Cu_sv_GW and Ba_sv_GW at 900 eV": 0.35}}, {"distance_Å": 2.2, "all_electrons_eV": -1.03, "VASP_eV": {"Cu and Ba_sv at 400 eV": -0.576, "Cu_pv and Ba_sv at 400 eV": -0.611, "Cu_sv_GW and Ba_sv_GW at 900 eV": -1.0}}]}, "notes_on_the_results": {"doubts": ["At 1.2, 1.3, 1.4, 1.5, 1.6, 1.8 Å a coupled-cluster amplitude is over 0.25, so one determinant describes the pair poorly, and MP2 and CCSD(T) are less sure there."]}, "run_times": ["a free atom's levels in PySCF, in r²SCAN and then Hartree–Fock, to choose its frozen core, 2 runs (1 atoms): 3 to 6 s each on 16 vCPUs (AMD EPYC).", "all-electron runs of a free atom in PySCF: a search of its configurations in r²SCAN, and then LDA, PBE0, ωB97M-V, Hartree–Fock, MP2 and CCSD(T), 2 runs (1 atoms): 24 to 113 s each on 16 vCPUs (AMD EPYC).", "all-electron runs of the pair at each distance in PySCF: a search of its configurations in r²SCAN, and then LDA, PBE0, ωB97M-V, Hartree–Fock, MP2 and CCSD(T) (2 atoms): 5,070 s on 32 vCPUs (Intel Xeon).", "a search of the pair's configurations, in all-electron Hartree–Fock in PySCF (2 atoms): 5,918 s on 16 vCPUs (Intel Xeon).", "all-electron runs of a free atom in PySCF, from each high-spin filling of its s and d orbitals: r²SCAN, LDA, PBE0, ωB97M-V, Hartree–Fock, MP2 and CCSD(T) (1 atoms): 27 s on 16 vCPUs (AMD EPYC).", "all-electron r²SCAN single points without spin in PySCF, of the pair and its atoms (2 atoms): 148 s on 16 vCPUs (AMD EPYC)."]}